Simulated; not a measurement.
{"formula": "TaO(AsO4)", "space_group": "Pnma", "property": "spin–orbit splittings at the band edges", "method": {"name": "r²SCAN with spin–orbit coupling", "program": "dft", "known_error": "In our tests on 11 semiconductors with no atom heavier than tellurium, r²SCAN's split-off energies were typically 5% under the measured ones (in Carrier and Wei, arXiv:cond-mat/0403409), while its gaps are usually too narrow, and its spin splittings have had only one test against measurement (Sakano et al., arXiv:1205.3005)."}, "notes": ["The bands, and so the gap, were made self-consistent with spin–orbit coupling, with no atom moved.", "The crystal has an inversion, which with time reversal keeps every level twofold, so no band's spins are split.", "The remaining notes are on the crystal's structure and ground state.", "In a wide-gap oxide of Ti, V, Nb, Ta, Mo or W, the gap in r²SCAN is typically 0 to 15% below the measured edge of absorption, by our tests."], "caution": "The crystal's structure or ground state is in some doubt; see the notes after the results.", "values": {"r²SCAN_gap_without_the_coupling_eV": 3.69, "r²SCAN_gap_with_the_coupling_eV": 3.62, "valence_top_at": "Γ", "conduction_bottom_at": "Γ", "valence_spin_splitting_meV": 0, "valence_spin_splitting_coefficient_α_eV_Å": 0, "conduction_spin_splitting_meV": 0, "conduction_spin_splitting_coefficient_α_eV_Å": 0}, "structure": {"cell": {"a": 11.662, "b": 5.508, "c": 6.874}, "sites": [["Ta", "4c", 0.0589, 0.25, 0.161], ["As", "4c", 0.346, 0.25, 0.9723], ["O", "4a", 0, 0, 0], ["O", "4c", 0.2049, 0.25, 0.0183], ["O", "4c", 0.4142, 0.25, 0.1866], ["O", "8d", 0.1229, 0.0008, 0.3483]], "relaxed_in": "r²SCAN", "starting_structure": "a calculated one from the Materials Project"}, "ground_state": {"method": "r²SCAN", "program": "dft", "energy_above_hull_meV_per_atom": 9, "magnetic_order": "none"}, "notes_on_the_results": {"notes": ["Without the coupling, neither edge is a threefold level that lies clear of the other bands, so no split-off energy is given.", "The remaining notes are on the crystal's structure and ground state.", "The crystal lies 9 meV per atom above another structure of this formula, one from our own calculations in space group Cmc2_1."]}, "run_times": {"this_property": ["r²SCAN+SOC single point with band energies (28 atoms, 24 k-points, with a search for the band edges over many further k-points): 26 s on 16 vCPUs (AMD EPYC)."]}}